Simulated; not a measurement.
{"formula": "MgSb2Se4", "space_group": "C2/m", "property": "dielectric response", "method": {"name": "r²SCAN perturbation theory for the field, and r²SCAN+rVV10 finite displacements for the vibrations, at 0 K", "program": "dft", "known_error": "In our tests against measurements, in r²SCAN, electronic permittivities of main-group and closed-shell compounds were typically 4% too high (65 crystals), and static ones from 20 to 40 were 16% off (20, mostly measured at room temperature)."}, "notes": ["In our tests on crystals that have gaps under 1.5 eV and no Pb or Bi, the electronic permittivity was up to 40% off.", "The indices and the reflectance, at normal incidence, hold well below the gap and above the vibrations, and the polarisability is by Clausius and Mossotti's relation. A single permittivity is a mean over directions, and the single index and the reflectance follow from the mean electronic permittivity. The principal indices are listed lowest first, and the birefringence is their spread.", "Tensors have x along a and y in the plane of a and b, and a Born tensor is that of the atom at its site's listed position, with a row for each direction of the field. An element's sites are numbered in the structure's order.", "The listed frequencies are harmonic, at Γ and transverse, with each degenerate set given once. Stability away from Γ wasn't calculated.", "The values leave out spin–orbit coupling.", "The remaining notes are on the crystal's structure and ground state.", "Without spin–orbit coupling, a narrow gap in r²SCAN+rVV10 of a compound of Sb, Te, Hg or Tl can be too wide as well as too narrow."], "caution": "Some of these results are doubtful; see the notes after them.", "structure": {"cell": {"a": 13.222, "b": 3.961, "c": 7.781, "beta": 103.13}, "sites": [["Mg", "2a", 0, 0, 0], ["Sb", "4i", 0.2646, 0, 0.7604], ["Se", "4i", 0.1194, 0, 0.3365], ["Se", "4i", 0.3784, 0, 0.0831]], "relaxed_in": "r²SCAN+rVV10", "starting_structure": "a guess, made by putting other elements into another crystal's structure, and relaxing or resizing it with learned potentials"}, "values": {"static_permittivity": 20.6, "electronic_permittivity": 8.6, "ionic_permittivity": 12.0, "refractive_index": 2.93, "principal_refractive_indices": [2.606, 2.887, 3.268], "birefringence": 0.662, "reflectance_below_the_gap": 0.242, "electronic_polarisability_Å3_per_formula_unit": 34.0, "static_permittivity_tensor": [[14.1, 0, -2.6], [0, 33.4, 0], [-2.6, 0, 14.3]], "electronic_permittivity_tensor": [[7.26, 0, -0.71], [0, 10.7, 0], [-0.71, 0, 7.87]], "born_charges_e": [{"site": "Mg", "mean": 2.64, "tensor": [[3.65, 0, 0.75], [0, 2.8, 0], [0.61, 0, 1.48]]}, {"site": "Sb", "mean": 3.59, "tensor": [[1.86, 0, -0.84], [0, 5.27, 0], [-0.62, 0, 3.66]]}, {"site": "Se1", "mean": -2.43, "tensor": [[-1.36, 0, 0.04], [0, -3.9, 0], [0.16, 0, -2.03]]}, {"site": "Se2", "mean": -2.49, "tensor": [[-2.33, 0, 0.42], [0, -2.77, 0], [0.16, 0, -2.37]]}], "infrared_active_frequencies_cm-1": [81, 86, 132, 136, 183, 192, 221, 228, 248], "permittivity_that_each_adds": [1.88, 3.8, 3.18, 0.16, 0.66, 0.96, 0.59, 0.46, 0.32], "other_optical_frequencies_cm-1": [56, 60, 86, 101, 109, 142, 156, 194, 203], "highest_polar_longitudinal_frequency_cm-1": 279}, "ground_state": {"method": "r²SCAN+rVV10", "program": "dft", "energy_above_hull_meV_per_atom": 9, "magnetic_order": "none"}, "notes_on_the_results": {"notes": ["The least direct gap is only 1.21 eV in r²SCAN+rVV10, whose gaps are usually too narrow, so the electronic permittivity and the figures that grow with it may be too large. In our tests r²SCAN's ε∞ was 7% above measurement in GaAs, but 29% in Cu₂O, whose band edge has d states.", "Of the 12.0 that the ions add to the mean permittivity, 3.80 comes from the vibration at 86 cm⁻¹ (kinetic energy 54% Se and 40% Sb), 3.18 from that at 132 cm⁻¹ (78% Se and 18% Sb) and 1.88 from that at 81 cm⁻¹ (64% Se and 26% Sb). The polar vibrations' mean frequency, weighted by what each adds and taken over inverse squares, is 106 cm⁻¹.", "The lowest optical vibration's kinetic energy is 78% Sb and 22% Se, and the highest one's 63% Mg, 21% Sb and 16% Se.", "The structure's symmetry forbids piezoelectricity."]}, "run_times": {"this_property": ["r²SCAN+rVV10 finite-difference Γ-point phonons with their ground state (7 atoms, 120 k-points): 46 s on 16 vCPUs (AMD EPYC).", "r²SCAN DFPT permittivity and Born charges with their ground state (7 atoms, 120 k-points, further k-points of its own for the field's response): 34 s on 16 vCPUs (AMD EPYC).", "Together these used 21 vCPU-minutes."]}}